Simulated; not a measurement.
{"formula": "La4RuCl5", "space_group": "C2/m", "property": "plasma frequency and Fermi velocity", "method": {"name": "r²SCAN+rVV10", "program": "The DFT code and BoltzTraP2 26.3.1", "known_error": "In our tests on 28 metals, its plasma frequencies missed the measured ones by 13% in the median and were mostly too high, most of all in the magnets Fe and FeSn, at 1.7 and 2.6 times the measured."}, "notes": ["BoltzTraP2 interpolated the bands from 557 irreducible k-points. The sums over the Fermi surface are at 300 K, without spin–orbit coupling. The plasma frequency is Drude's, unscreened. All electrons are taken to have one mean free path λ, which isn't calculated. Correlations that make electrons heavier are left out."], "caution": "Some of these results are doubtful; see the notes after them.", "structure": {"cell": {"a": 17.626, "b": 4.319, "c": 8.497, "beta": 115.6}, "sites": [["La", "4i", 0.1548, 0, 0.0616], ["La", "4i", 0.4628, 0, 0.7231], ["Ru", "2a", 0, 0, 0], ["Cl", "2c", 0, 0, 0.5], ["Cl", "4i", 0.292, 0, 0.6816], ["Cl", "4i", 0.3516, 0, 0.1829]], "relaxed_in": "r²SCAN+rVV10", "starting_structure": "a calculated one from the Alexandria database"}, "values": {"plasma_frequency_eV": 1.12, "rms_fermi_velocity_1e5_m_per_s": 2.88, "resistivity_times_mean_free_path_1e-16_ohm_m2": 121, "lowest_plasma_frequency_eV": 0.27, "highest_plasma_frequency_eV": 1.88, "resistivity_times_mean_free_path_along_best_axis_1e-16_ohm_m2": 44.3, "resistivity_times_mean_free_path_along_worst_axis_1e-16_ohm_m2": null}, "ground_state": {"method": "r²SCAN+rVV10", "program": "dft", "energy_above_hull_meV_per_atom": 44, "magnetic_order": "none"}, "notes_on_the_results": {"notes": ["The plasma frequency is 1.88 eV along b, 0.43 at 7° from [10−1] and 0.27 at 27° from the normal to the ab plane, with a root mean square of 1.12. On their own k-mesh, these sums have 0.17 states per eV and atom at the Fermi level.", "The resistivity times λ is 44.3 × 10⁻¹⁶ Ω m² along b, 632 at 7° from [10−1] and 1500 at 27° from the normal to the ab plane, with a harmonic mean of 121. A product of over 999 isn't given as a value, since it is only rough, and the k-mesh's noise can make it far too low.", "Its free electrons move almost only along one direction. Such a metal often opens a gap by a Peierls distortion, which needs a larger cell or less symmetry than the relaxation allows.", "The remaining notes are on the crystal's structure and ground state.", "The crystal's relaxation moved far from the starting structure."]}, "run_times": {"this_property": ["r²SCAN+rVV10 single point with band energies, 5 runs (10 atoms, 160 k-points): from 18 s (bands at 86 k-points) to 53 s (bands at 320 k-points) on 16 vCPUs, summing to 2.6 min.", "BoltzTraP2, band interpolation and Boltzmann transport, 3 runs (10 atoms, 4 bands): from 3 s (86 irreducible k-points) to 5 s (557 irreducible k-points) on 4 vCPUs (AMD EPYC), summing to 11 s.", "Together these used 43 vCPU-minutes."]}}